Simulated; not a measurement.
{"formula": "GdZrF7", "space_group": "P2_1", "property": "magnetic ground state among collinear orders", "method": {"name": "r²SCAN", "program": "dft", "known_error": "On compounds whose moments are Gd's in our tests, it told rightly whether a magnet has a net moment or is an antiferromagnet in 74 of 88, and gave a net moment to 14 of the 68 antiferromagnets. Its competing phases and elements may have used any of our builds. Put on one zero, their energies agreed within 0.13 meV per atom in nine of ten, but about one magnetic run in fifty ended in another state."}, "notes": ["The moments are spins alone, and a site's is that within a sphere whose radius is about 0.4 of its atom's shortest bond.", "The gap of a halide in r²SCAN is typically 25 to 35% too narrow, by our tests."], "caution": "Some of these results are doubtful; see the notes after them.", "structure": {"cell": {"a": 6.127, "b": 5.801, "c": 8.302, "beta": 102.86}, "sites": [["Gd", "2a", 0.1539, 0, 0.1871], ["Zr", "2a", 0.314, 0.9913, 0.7251], ["F", "2a", 0.068, 0.2259, 0.7101], ["F", "2a", 0.0479, 0.3044, 0.0223], ["F", "2a", 0.1008, 0.722, 0.709], ["F", "2a", 0.2647, 0.9982, 0.4779], ["F", "2a", 0.3594, 0.9871, 0.9725], ["F", "2a", 0.4456, 0.2516, 0.2666], ["F", "2a", 0.4375, 0.7272, 0.2545]], "relaxed_in": "r²SCAN", "starting_structure": "a calculated one from the Materials Project"}, "values": {"magnetic_order": "antiferromagnetic", "kind_of_order_is_decided_in_this_method": false, "net_moment_μB_per_formula_unit": 0.0, "site_moments_μB": {"Gd": [6.85, -6.85]}, "list_of_orders": [{"order": "the ground state's order (spins opposed in all of the Gd–Gd pairs at 4.36 Å, none at 6.13 Å and all at 6.58 Å)", "energy_meV_per_magnetic_atom": -0.3}, {"order": "spins opposed in all of the Gd–Gd pairs at 4.36 Å, all at 6.13 Å and none at 6.58 Å", "energy_meV_per_magnetic_atom": -0.3}, {"order": "spins opposed in all of the Gd–Gd pairs at 4.36 Å, all at 6.13 Å and all at 6.58 Å", "energy_meV_per_magnetic_atom": -0.3}, {"order": "spins opposed in all of the Gd–Gd pairs at 4.36 Å, none at 6.13 Å and none at 6.58 Å", "energy_meV_per_magnetic_atom": -0.3}, {"order": "parallel spins", "energy_meV_per_magnetic_atom": 0}]}, "ground_state": {"method": "r²SCAN", "program": "dft", "energy_above_hull_meV_per_atom": 23}, "notes_on_the_results": {"notes": ["By their coarse meshes of k-points, the list's energies can be several meV off.", "The lowest orders that were compared lie within 1 meV per magnetic atom of each other, so in this method the crystal would order only below about 10 K, if at all, unless other pairs of spins couple more strongly.", "Another structure of this formula, one built by analogy in space group P2_1/c, lies 5 meV per atom below the crystal.", "The magnetic order is undecided, since the lowest states are too close to rank with confidence. One of them has a net moment of 7.0 μB per formula unit, and the values are for another. Spins are opposed in all of the Gd–Gd pairs at 4.36 Å and in none at 5.80 Å. The spins form alternating (001) layers, 3.0 to 5.1 Å apart. The pairs that F bridges at over 140° are Gd–F–Gd at 4.36 Å (157°), all opposed.", "This is the lowest state found from ten collinear starts. The list's distances and energies, per Gd, are from rougher runs with fewer k-points, on the structure relaxed from parallel spins. With the full k-points, and relaxed only where that promised a gain, this state lies 0.3 meV per Gd below parallel spins. Relaxing this order promised next to no gain, so its structure is the one to which the parallel start relaxed. The gap depends on the order: in r²SCAN and on the same k-points, another state, with a net moment of 7.0 μB per formula unit, has a gap that is 0.10 eV narrower. The list leaves out further states, from −0.2 up."]}}